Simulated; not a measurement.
{"formula": "K2CeSb2S6", "space_group": "C2/m", "property": "electric field gradients and quadrupole couplings", "method": {"name": "r²SCAN+rVV10", "program": "dft", "known_error": "In our tests on 74 crystals, 83 quadrupole couplings of various elements lay typically 10% from the measured ones, and within 25% four times in five, though small ones can be far off."}, "notes": ["The gradients are for atoms at rest. Vzz is the tensor's principal value of largest size. A coupling is the size of eQVzz/h, for the isotope's tabulated quadrupole moment Q (Stone, IAEA, INDC(NDS)-0833, 2021). A site's number counts its element's sites in the structure's order.", "Spin–orbit coupling is left out, which can move the gradients at and beside Ce and Sb. In our tests it moved some heavy elements' by next to nothing, and Bi's in Bi₂Se₃ by over half.", "The remaining notes are on the crystal's structure and ground state.", "r²SCAN leaves the 4f electron of trivalent Ce at the Fermi level, which can make an insulator a metal. A partly filled 4f shell has several states in r²SCAN, and a calculation can end in one that is up to 0.1 eV per atom above the lowest.", "Without spin–orbit coupling, a narrow gap in r²SCAN+rVV10 of a compound of Sb, Te, Hg or Tl can be too wide as well as too narrow."], "caution": "The crystal's structure or ground state is in some doubt; see the notes after the results.", "structure": {"cell": {"a": 6.944, "b": 12.079, "c": 7.748, "beta": 107.91}, "sites": [["K", "4g", 0, 0.168, 0], ["Ce", "2c", 0, 0, 0.5], ["Sb", "4h", 0, 0.3313, 0.5], ["S", "4i", 0.2592, 0, 0.2999], ["S", "8j", 0.2324, 0.168, 0.6993]], "relaxed_in": "r²SCAN+rVV10", "starting_structure": "a calculated one from the Alexandria database"}, "values": {"sites": {"K": {"Vzz_1e21_V_per_m2": -1.64, "asymmetry": 0.28, "isotope": "39K", "quadrupole_coupling_size_MHz": 2.39, "highest_NQR_line_MHz": 1.21}, "Ce": {"Vzz_1e21_V_per_m2": null}, "Sb": {"Vzz_1e21_V_per_m2": 2.4, "asymmetry": 0.7, "Vzz_axis": "towards a neighbouring S", "isotope": "121Sb", "quadrupole_coupling_size_MHz": 31.5, "highest_NQR_line_MHz": 8.75}, "S1": {"Vzz_1e21_V_per_m2": -6.58, "asymmetry": 0.14, "isotope": "33S", "quadrupole_coupling_size_MHz": 11.0, "highest_NQR_line_MHz": 5.53}, "S2": {"Vzz_1e21_V_per_m2": -7.28, "asymmetry": 0.24, "isotope": "33S", "quadrupole_coupling_size_MHz": 12.2, "highest_NQR_line_MHz": 6.17}}}, "ground_state": {"method": "r²SCAN+rVV10", "program": "dft", "energy_above_hull_meV_per_atom": 59, "magnetic_order": "none"}, "notes_on_the_results": {"notes": ["In 10²¹ V/m², Vzz comes out as +9.29 (asymmetry 0.21) at Ce. That isn't given as a value, since the f shell may be partly filled, and this calculation can't be relied on for which of its orbitals are filled.", "By Löwdin's projections, Sb's p orbital along the axis of Vzz holds 0.73 electrons, and the two across it 0.75 each on average. These counts move charge from anions to cations, so they compare only between sites with like neighbours, and to about 0.03 electron. In our tests an imbalance of under 0.2 electron followed the gradient poorly.", "The remaining notes are on the crystal's structure and ground state.", "Its Ce comes out tetravalent, with no moment, which is doubtful in a compound without N, O, F or Cl: in our tests Ce was trivalent in all 30 such compounds that had a gap and a measured structure, though most of their formulas ask for that. So the real crystal, if it exists, may have moments on Ce, and then a narrower gap or none, whatever the method's usual error."]}, "run_times": {"this_property": ["r²SCAN+rVV10 single point with electric field gradients (11 atoms, 135 k-points): 16 s on 16 vCPUs (Intel Xeon).", "r²SCAN+rVV10 single point (11 atoms, 135 k-points): 19 s on 16 vCPUs (Intel Xeon).", "Together these used 9.3 vCPU-minutes."]}}